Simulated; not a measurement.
{"property": "core-level binding energies and their shifts (XPS)", "surface": "hydroxylated monoclinic HfO₂(-111), with 2.3 terminal OH and 2.3 bridging OH per nm²", "species": "What this step leaves on the surface.", "step": "First ligand exchange, on hydroxylated monoclinic HfO₂(-111), with 2.3 terminal OH and 2.3 bridging OH per nm²: HfCp(NMe₂)₃ binds at O–H and loses Cp as CpH", "equation": "O–H* + HfCp(NMe₂)₃ → O–Hf(NMe₂)₃* + CpH", "notation": "A star marks what is bound to the surface. Cp is cyclopentadienyl and NMe₂ is dimethylamido.", "molecules": ["HfCp(NMe₂)₃, (cyclopentadienyl)tris(dimethylamido)hafnium", "CpH, cyclopentadiene"], "structure_from": "r²SCAN+rVV10 in our DFT code relaxed it, after a search with a learned potential. In that functional the step's energy is -2.63 eV, where a negative one is downhill. That doesn't show that the step occurs, and the product may have lower forms.", "series": ["Core levels after a step on several surfaces: HfCp(NMe₂)₃ binds at X–H and loses Cp as CpH, changing the surface", "Core levels after a step on hydroxylated monoclinic HfO₂(-111), with 2.3 terminal OH and 2.3 bridging OH per nm²: HfCp(NMe₂)₃ binds at O–H and loses L as HL, changing which ligand L reacts"], "slab": "The slab was cut from the bulk crystal, with 3 trilayers, of which the lowest is held. Water was split on it, at places that were sought with the learned potential PET-MAD and ranked in r²SCAN+rVV10. Its back has the same ending, which is held too. Here its cell has 78 O, 37 Hf, 29 H, 6 C and 3 N in all, on 1.31 nm², which makes 0.76 of the added species per nm². A terminal OH can lean over to bridge two Hf at almost no change of energy, so an adsorbate can move it. On the like face of ZrO₂ every OH is bridging.", "definition": "A binding energy is the energy that takes one electron out of that atom's core shell, with the other electrons relaxed and the nuclei held, as in the main line of an X-ray photoelectron spectrum (XPS). It counts from the clean face's vacuum level, with the substrate's own lines held where they are on the clean face, as spectra are aligned in practice. A measured spectrum counts from the sample's Fermi level, and so lies several eV lower, so it's the distances between the lines here, the substrate's included, that compare with one. A shift is this line less the other, so that a positive one is a higher binding energy. Its initial-state part is the change in the depth of the shell's Kohn–Sham level without a hole, and its final-state part is the rest, which is negative where the hole is better screened. Satellites, multiplets and vibrations are left out.", "method": "Plane-wave PAW DFT in VASP 6.6.1, in r²SCAN, HSE06 and PBEsol, all on that one structure, with a cutoff of 450 eV, real-space projectors, Gaussian smearing of 0.05 eV, the Γ point, and the Coulomb kernel cut off across the vacuum. The PAW files are O, Hf_sv_GW, H, C and N_GW. Each energy is the difference of two self-consistent total energies, with and without the hole (ΔSCF). The hole is spherical and has no spin, and the rest of the core is frozen. The runs have no spin. The electron leaves the slab. Our own classical correction turns the thin slab, with a hole in every cell, into a thick solid with one hole. It treats the hole as a charge in a layered dielectric (after Komsa and Pasquarello, Phys. Rev. Lett. 110, 095505, 2013), whose permittivity is the slab's own answer to a field in r²SCAN. With a hole the bands' fillings are held, with few or no empty bands, so VASP's warnings of too few bands and of their order are expected. The energy is minimised until a step gains under 3 meV, or for at most 16 steps (twice, if those still gain over 30), in PBEsol from the ground state's orbitals, and then in each other functional from the last one's. That aims at the state which grows out of the ground state, though where the hole pulls an empty level down, electrons can drift into it. Charges are Bader's, from critic2, and count the hole's own. They're only a rough guide to a shift, since a hole makes its atom's basin swell, and the border between two atoms of one element moves easily. So a species' gain of Bader electrons overstates what the hole draws from the slab, most of all where its atom is bonded to the surface. A bond here is a distance within about 0.4 Å of the sum of two covalent radii.", "scale": "The calculation gives only differences, so each functional is made to match one measured line of each element, which no shift depends on: Hf 4f7/2 at 14.2 eV from the Fermi level in hafnium (as given by the X-Ray Data Booklet), with HSE06 made to match r²SCAN on HfCl4 gas instead; N 1s at 405.52 eV in NH3 gas (as given by Jana and Herbert, 2023); C 1s at 290.84 eV in CH4 gas (as given by Wang and Chong, 2025); O 1s at 539.9 eV in H2O gas (as given by Ozaki et al., 2016). ", "known_errors": "Our lab check was on OH, water and small molecules on oxides, half of them on TiO₂. r²SCAN missed 14 measured shifts between two lines of one element in one sample by 0.30 eV on average, or 11% of their mean size (HSE06 by 0.31 eV and PBEsol by 0.29 eV), and by 1.1 at most, and had the right sign in 14 of the 14 of 0.2 eV or more. It missed 4 distances between lines of unlike elements by 0.34 eV on average, or 0.16% (HSE06 by 0.26 eV and PBEsol by 0.53 eV), and by 0.5 at most. That met our own marks. It had no case like this one, with such a species on this sort of substrate, so these values' errors may be larger. A transition metal's own line in a compound is less sure: r²SCAN missed 6 measured shifts of Ti, Cr, Fe and Co between gases by 0.45 eV on average, or 18% (HSE06 by 0.30 eV). The scale of Hf is set in a metallic crystal, and carries over to other materials less well. On such scales r²SCAN's binding energies of gases were off from measurements by -0.1 to +0.1 eV for Sn, -1.2 to -0.3 eV for Ti, -1.1 to -0.3 eV for Cr, +0.3 to +0.4 eV for Fe and +0.2 to +0.9 eV for Co (at most 0.3%), and no other element was tested. A distance between such a line and another element's has that error too, and shifts between like compounds should be surer. On the molecules by which we chose the PAW files, r²SCAN's shifts differed on average from those of all-electron PySCF, whose whole core relaxes, by 0.04 eV for Hf (2%; 3 molecules; 0.25 eV in the final-state part alone), 0.04 eV for N (1%; 8 molecules; 0.02 eV in the final-state part alone), 0.05 eV for C (1%; 10 molecules; 0.03 eV in the final-state part alone) and 0.03 eV for O (2%; 8 molecules; 0.05 eV in the final-state part alone). In tests on a few insulators and semiconductors, a line moved by 0.03 eV on average and 0.16 at most with the holes twice as far apart, at the same coverage (21 holes, in PBEsol); by 0.03 eV on average and 0.10 at most with a thicker slab (9 holes, in PBEsol); by 0.01 eV on average and 0.08 at most with a finer k-mesh (15 holes, in PBEsol); by 0.03 eV on average and 0.13 at most with a cutoff of 600 eV and exact projectors (9 holes, in r²SCAN). Between our thin slabs of one compound, the distance of the substrate's own lines from each other varies by up to about 0.4 eV (0.7 in SrTiO₃). No shift of a surface species from a free molecule was checked against measurements, and such a one also has the error of the face's vacuum level. The lines are for this coverage, and include the field of the species in the other cells. In three PBEsol tests outside metals, a quarter of the coverage moved a line by 0.14 to 0.37 eV, or 14 to 27% of the species' change to the vacuum level. A line also depends on its structure: bonds 0.02 Å shorter moved one molecule's Hf 4f by 0.22 eV.", "substrate": {"about": "Its own lines are of a hole on one atom near the clean slab's middle, which is only 5 Å under its outermost atoms, moved by their initial-state shifts to the mean of that element's atoms there.", "binding_energy_eV": {"Hf 4f7/2": {"r²SCAN": 21.33, "HSE06": 21.31, "PBEsol": 20.97}, "O 1s": {"r²SCAN": 535.2, "HSE06": 535.2, "PBEsol": 535.35}}, "standard_deviation_of_those_atoms'_levels_in_r²SCAN_eV": {"Hf": 0.05, "O": 0.21}, "electronic_permittivity_in_the_slab's_middle_in_r²SCAN": 4.5, "change_of_the_vacuum_level_from_the_clean_face's_in_r²SCAN_eV": -0.58}, "lines": [{"line": "Hf 4f7/2", "atom": "Hf1", "which_is": "Hf in C6H18HfN3, bonded to 3 N, and to 2 O of the surface", "atoms_like_it_with_itself": 1, "bond_lengths_ang": {"N": [2.06, 2.17, 2.19], "surface O": [1.92, 2.19]}, "height_over_the_clean_face's_outermost_heavy_atom_ang": 0.9, "binding_energy_eV": {"r²SCAN": 20.61, "HSE06": 20.6, "PBEsol": 20.3}, "shifts": [{"from": "the substrate's own line", "eV": {"r²SCAN": -0.72, "HSE06": -0.71, "PBEsol": -0.67}, "initial-state_part_in_r²SCAN_eV": -0.74, "final-state_part_in_r²SCAN_eV": 0.02}, {"from": "free HfCp(NMe2)3's Hf bonded to 3 N and 5 C", "eV": {"r²SCAN": 0.16, "HSE06": 0.21, "PBEsol": 0.13}, "initial-state_part_in_r²SCAN_eV": 0.9, "final-state_part_in_r²SCAN_eV": -0.74}], "in_r²SCAN": {"bader_charge_without_and_with_the_hole_e": [2.42, 2.46], "species'_gain_of_bader_electrons_with_the_hole": 0.37, "correction_for_the_hole's_images_already_included_eV": 2.77}}, {"line": "N 1s", "atom": "N2", "which_is": "N in C6H18HfN3, bonded to 2 C and Hf, and to Hf of the surface", "atoms_like_it_with_itself": 2, "bond_lengths_ang": {"C": [1.47, 1.48], "Hf": [2.17], "surface Hf": [2.35]}, "height_over_the_clean_face's_outermost_heavy_atom_ang": 0.6, "binding_energy_eV": {"r²SCAN": 403.09, "HSE06": 403.19, "PBEsol": 403.23}, "shifts": [{"from": "free HfCp(NMe2)3's N bonded to 2 C and Hf (the mean of 3 such atoms, at 402.88 eV in r²SCAN, which lie from 402.71 to 402.98)", "eV": {"r²SCAN": 0.21, "HSE06": 0.32, "PBEsol": 0.15}, "initial-state_part_in_r²SCAN_eV": 1.19, "final-state_part_in_r²SCAN_eV": -0.98}], "in_r²SCAN": {"bader_charge_without_and_with_the_hole_e": [-1.32, -1.21], "species'_gain_of_bader_electrons_with_the_hole": 0.22, "range_of_the_like_atoms'_initial-state_shifts_from_this_one_eV": [0.0, 0.17], "correction_for_the_hole's_images_already_included_eV": 2.7}}, {"line": "C 1s", "atom": "C3", "which_is": "C in C6H18HfN3, bonded to 3 H and N", "atoms_like_it_with_itself": 6, "bond_lengths_ang": {"H": [1.09, 1.1, 1.1], "N": [1.45]}, "height_over_the_clean_face's_outermost_heavy_atom_ang": 4.0, "binding_energy_eV": {"r²SCAN": 290.73, "HSE06": 290.77, "PBEsol": 290.7}, "shifts": [{"from": "free HfCp(NMe2)3's C bonded to 3 H and N", "eV": {"r²SCAN": -0.02, "HSE06": 0.01, "PBEsol": -0.03}, "initial-state_part_in_r²SCAN_eV": 0.7, "final-state_part_in_r²SCAN_eV": -0.72}], "in_r²SCAN": {"bader_charge_without_and_with_the_hole_e": [0.37, -0.74], "species'_gain_of_bader_electrons_with_the_hole": 0.18, "range_of_the_like_atoms'_initial-state_shifts_from_this_one_eV": [-0.15, 0.04], "correction_for_the_hole's_images_already_included_eV": 3.13}}, {"line": "N 1s", "atom": "N4", "which_is": "N in C6H18HfN3, bonded to 2 C and Hf", "atoms_like_it_with_itself": 1, "bond_lengths_ang": {"C": [1.45, 1.45], "Hf": [2.06]}, "height_over_the_clean_face's_outermost_heavy_atom_ang": 2.9, "binding_energy_eV": {"r²SCAN": 402.69, "HSE06": 402.75, "PBEsol": 402.87}, "shifts": [{"from": "free HfCp(NMe2)3's N bonded to 2 C and Hf (the mean of 3 such atoms, at 402.88 eV in r²SCAN, which lie from 402.71 to 402.98)", "eV": {"r²SCAN": -0.18, "HSE06": -0.13, "PBEsol": -0.21}, "initial-state_part_in_r²SCAN_eV": 0.59, "final-state_part_in_r²SCAN_eV": -0.77}], "in_r²SCAN": {"bader_charge_without_and_with_the_hole_e": [-1.3, -1.2], "species'_gain_of_bader_electrons_with_the_hole": 0.2, "correction_for_the_hole's_images_already_included_eV": 2.97}}, {"line": "Hf 4f7/2", "atom": "Hf5", "which_is": "surface Hf bonded to 6 O, and to N of the species", "atoms_like_it_with_itself": 2, "bond_lengths_ang": {"O": [2.09, 2.1, 2.11, 2.12, 2.2, 2.28], "species N": [2.35]}, "height_over_the_clean_face's_outermost_heavy_atom_ang": -1.8, "binding_energy_eV": {"r²SCAN": 21.3, "HSE06": 21.31, "PBEsol": 20.92}, "shifts": [{"from": "the substrate's own line", "eV": {"r²SCAN": -0.03, "HSE06": 0.0, "PBEsol": -0.05}, "initial-state_part_in_r²SCAN_eV": -0.01, "final-state_part_in_r²SCAN_eV": -0.02}], "in_r²SCAN": {"bader_charge_without_and_with_the_hole_e": [2.64, 2.76], "range_of_the_like_atoms'_initial-state_shifts_from_this_one_eV": [0.0, 0.08], "correction_for_the_hole's_images_already_included_eV": 2.47}}, {"line": "O 1s", "atom": "O6", "which_is": "surface O bonded to 3 Hf, and to Hf of the species", "atoms_like_it_with_itself": 1, "bond_lengths_ang": {"Hf": [2.2, 2.21, 2.28], "species Hf": [2.19]}, "height_over_the_clean_face's_outermost_heavy_atom_ang": -1.3, "binding_energy_eV": {"r²SCAN": 535.13, "HSE06": 535.15, "PBEsol": 535.25}, "shifts": [{"from": "the substrate's own line", "eV": {"r²SCAN": -0.08, "HSE06": -0.05, "PBEsol": -0.1}, "initial-state_part_in_r²SCAN_eV": -0.08, "final-state_part_in_r²SCAN_eV": 0.0}], "in_r²SCAN": {"bader_charge_without_and_with_the_hole_e": [-1.37, -0.83], "correction_for_the_hole's_images_already_included_eV": 2.54}}, {"line": "O 1s", "atom": "O7", "which_is": "surface O bonded to Hf, and to Hf of the species", "atoms_like_it_with_itself": 1, "bond_lengths_ang": {"Hf": [2.06], "species Hf": [1.92]}, "hydrogen_bonds": ["accepted from O, 1.88 Å from the H"], "height_over_the_clean_face's_outermost_heavy_atom_ang": 0.0, "binding_energy_eV": {"r²SCAN": 534.98, "HSE06": 534.97, "PBEsol": 535.13}, "shifts": [{"from": "the substrate's own line", "eV": {"r²SCAN": -0.22, "HSE06": -0.23, "PBEsol": -0.22}, "initial-state_part_in_r²SCAN_eV": -0.25, "final-state_part_in_r²SCAN_eV": 0.03}], "in_r²SCAN": {"bader_charge_without_and_with_the_hole_e": [-1.24, -0.75], "correction_for_the_hole's_images_already_included_eV": 2.63}}], "agreement_of_the_functionals": {"shifts_whose_sign_they_agree_on": 5, "shifts_whose_sign_they_disagree_on": 0, "other_shifts_within_0.1_eV_of_zero_in_one_or_more": 3, "their_mean_span": "0.07 eV, or 33% of the shifts' mean size"}, "clean_face's_top_atoms'_binding_energies_in_r²SCAN_eV": ["O bonded to H and Hf, 0.0 Å deep: 535.96", "Hf bonded to 7 O, 1.9 Å deep: 21.28", "Hf bonded to 7 O, 2.2 Å deep: 21.59", "O bonded to H and 2 Hf, 0.6 Å deep: 536.22", "O bonded to 3 Hf, 1.3 Å deep: 534.75", "O bonded to 3 Hf, 1.2 Å deep: 535.15", "Hf bonded to 6 O, 1.9 Å deep: 21.52", "O bonded to 4 Hf, 2.8 Å deep: 535.51", "O bonded to 3 Hf, 2.0 Å deep: 534.75", "O bonded to 3 Hf, 1.7 Å deep: 535.11", "O bonded to 3 Hf, 3.2 Å deep: 535.19"], "structure": {"about": "In Å, with z along the outward normal. The atoms with lines are numbered, and the rest of the species and the slab's nearest atoms follow.", "cell_ang": [[11.87, 0.0, 0.0], [-4.945, 11.033, 0.0], [0.0, 0.0, 26.0]], "atoms": ["Hf1 0.00 0.00 0.00", "N2 1.09 -1.86 -0.27", "C3 0.41 -0.01 3.16", "N4 -0.44 -0.21 2.00", "Hf5 0.97 -1.97 -2.62", "O6 0.55 0.13 -2.12", "O7 -1.72 -0.02 -0.83", "C -1.75 -0.68 2.42", "H -0.02 0.72 3.85", "H 0.55 -0.95 3.72", "H 1.40 0.35 2.87", "H -2.41 -0.80 1.56", "H -1.68 -1.64 2.94", "H -2.23 0.04 3.11", "C 1.88 2.43 0.85", "N 0.80 2.03 -0.08", "C -0.39 2.83 0.31", "H 2.72 1.74 0.80", "H 2.26 3.43 0.60", "H 1.51 2.46 1.88", "H -0.19 3.90 0.24", "H -1.25 2.62 -0.34", "H -0.69 2.59 1.34", "C 2.32 -1.27 0.28", "C 0.72 -3.03 0.54", "H 3.18 -1.93 0.12", "H 2.57 -0.33 -0.22", "H 2.23 -1.11 1.37", "H -0.30 -3.35 0.30", "H 0.77 -2.78 1.60", "H 1.41 -3.86 0.35", "H -2.61 -1.66 -1.10", "Hf -1.58 0.50 -2.82", "O 1.01 -2.15 -4.70", "O 2.07 -3.75 -2.79", "O -0.31 -3.55 -2.05", "O 2.99 -1.35 -2.59", "O 3.25 1.30 -1.50", "H 3.77 2.04 -1.10", "Hf 1.45 2.14 -2.38", "O 3.85 -3.85 -0.87", "O -1.09 -1.46 -3.44", "O 0.39 4.02 -2.08", "H 4.69 -3.94 -0.42", "O -0.32 2.09 -3.60", "H -1.92 5.69 -1.12", "O -2.64 2.34 -2.59", "O 4.49 3.60 -0.84", "O -3.55 -0.04 -2.85", "O 2.43 1.11 -3.95", "O -3.12 -2.40 -1.48", "O -2.45 4.93 -1.49", "Hf -1.40 3.94 -3.11", "H 5.32 3.57 -0.35", "Hf 4.06 -3.18 -2.81"]}, "run_times": ["the ground state of a slab in VASP, in PBEsol and then r²SCAN and then HSE06, with its answer to a field (153 atoms): 5,096 s on 16 vCPUs (Intel Xeon).", "a core hole of a slab in VASP, in PBEsol and then r²SCAN and then HSE06, 7 runs (153 atoms): 2,327 to 3,140 s each on 16 vCPUs (AMD EPYC, Intel Xeon)."]}